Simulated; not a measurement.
{"formula": "TiPd6Zn5", "space_group": "P2/m", "property": "optical response and colour of a metal", "method": {"name": "r²SCAN", "program": "dft", "known_error": "In our tests on 21 metals, its reflectance near 633 nm missed the measured one by 4 percentage points in the median, but by 19 to 28 in copper, TiN and AuAl₂, and in an earlier test by 38 in VN."}, "notes": ["The spectrum is that of independent particles, without local fields or spin–orbit coupling. The free electrons' damping isn't calculated, but taken as 0.1 eV. The transitions between bands are smeared by 0.1 eV, and their lifetimes, which would smooth peaks and dips, are left out.", "A reflectance is a flat surface's at normal incidence, and the colour is that of its mirror reflection in daylight. They and ε are means over polarisations. The film is free-standing and has that mean ε, and the sunlight is AM1.5G. The sphere is far smaller than the wavelength, and a value for a range is a mean over photon energy.", "The lowest plasmon is taken as the first energy at which ε₁ rises through zero with an ε₂ under 2, or under 5 if that zero is sharp. The strongest peak of energy loss can lie far higher. Over 8 eV ε₁ often grazes zero, so the plasmon can be many eV wide, and another zero could have counted. Its energy hasn't been tested against measurement."], "structure": {"cell": {"a": 4.492, "b": 5.727, "c": 6.687, "beta": 98.49}, "sites": [["Ti", "1a", 0, 0, 0], ["Pd", "2j", 0.5, 0.2512, 0], ["Pd", "4o", 0.1583, 0.2514, 0.3322], ["Zn", "1b", 0, 0.5, 0], ["Zn", "2m", 0.3432, 0, 0.6648], ["Zn", "2n", 0.3417, 0.5, 0.6687]], "relaxed_in": "r²SCAN", "starting_structure": "a calculated one from the Alexandria database"}, "values": {"unscreened_plasma_energy_of_free_electrons_eV": 3.66, "least_unscreened_plasma_energy_over_polarisations_eV": 2.86, "polarisation_of_plasmon_and_onset": "in the direction in which the crystal conducts best", "lowest_plasmon_eV": 11.29, "interband_onset_eV": null, "reflectance_percent": {"450 nm": 58, "550 nm": 59, "633 nm": 61, "650 nm": 61}, "permittivity_at_633_nm": {"ε1": -3.8, "ε2": 26}, "interband_ε2": {"0.5 eV": 68, "0.75 eV": 43, "1 eV": 35, "1.25 eV": 32, "1.5 eV": 30, "2 eV": 25, "3 eV": 13, "5 eV": 6.7}, "plasmonic_quality_−ε1/ε2_at_633_nm": 0.14, "colour_CIELAB": {"L*": 81, "a*": 1, "b*": 2, "C*": 2}, "sunlight_absorbed_by_an_opaque_piece_percent": 39, "daylight_through_a_10_nm_film_percent": 20, "width_of_hyperbolic_range_eV": 0.0, "absorption_of_a_small_sphere_in_water_um2_per_um3": {"400 to 700 nm": 15, "700 to 1350 nm": 4.4}, "mean_interband_ε2_from_800_to_2500_nm": 38}, "ground_state": {"method": "r²SCAN", "program": "dft", "energy_above_hull_meV_per_atom": 15, "magnetic_order": "none"}, "notes_on_the_results": {"notes": ["The free electrons' plasma energy is 3.66 eV (4.7 at 26° from a, 3.2 at 18° from c and 2.9 along b). The plasmon is given for light polarised in the direction in which the crystal conducts best. With the transitions between bands, the lowest plasmon lies at 11.29 eV, where that polarisation's ε₁ rises through zero and ε₂, with the free electrons' part, is 1.9.", "For light polarised in the direction in which the crystal conducts best, the ε₂ of the transitions between bands is already over 1 at 0.3 eV, the lowest energy that is looked at, so no onset is given. A clear window, in which it stays under 1 just above the plasmon, is looked for only where the plasmon lies under 5 eV.", "At 633 nm, depending on the polarisation, the reflectance runs from 57 to 65%, a contrast of 8 points.", "The absorption of a small sphere of it in water has no strong, clear peak between 0.5 and 5 eV, but rises to 74 μm² per μm³ by 5 eV. The sphere's plasmon needs ε₁ near −3.5 and a small ε₂.", "From 0.79 eV to 1.94 eV, ε₁ is negative for one polarisation and positive for another, and that is the widest of several such stretches. But to count as hyperbolic it has to be larger in size than ε₂ in both, and no such range is 0.05 eV wide. Within that stretch it comes nearest at 1.51 eV, where ε is −9.6 + 34i at 39° from a and 8.5 + 30i along b."]}, "run_times": {"this_property": ["r²SCAN single point with independent-particle optics (12 atoms, 350 k-points, 175-point k-mesh for the optics, 179 bands, k·p interpolation between the k-points): 51 s on 16 vCPUs (AMD EPYC)."]}}